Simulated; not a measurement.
{"defect": "interstitial H", "place": "5.8 Å into the Si from interface 1, Si(111) under Si₃N₄", "stack": "Si₃N₄ on Si(111)", "series": ["interstitial H in a stack of Si₃N₄ on Si(111), by its depth at interface 1, Si(111) under Si₃N₄"], "model": "The clean cell has 280 atoms and is 11.5 × 13.3 Å in the plane. It repeats 15 Å of Si and 12 Å of amorphous Si₃N₄, with no vacuum. In the plane the Si has r²SCAN's lattice constant (a = 5.444 Å). The film is one small network of about 2.8 g/cm³, which stands in for the glass. 15% of its atoms are H, which its band edges and permittivity leave out. The channel's atoms with one, two and three bonds to N number 11, 0 and 0 at interface 1, and 11, 0 and 0 at interface 2. The cell has one twofold N atom and one fourfold N atom. The cell is one of 48 networks that were annealed by switching bonds under a model of springs, with 25 H atoms on chosen sorts of site. The learned potential PET-MAD relaxed the lowest, and r²SCAN chose among eight for a low energy, a clean gap, a small field in the channel and a usual density. The cell was aged until 47 anneals and pushes with PET-MAD proposed nothing that r²SCAN put 0.01 eV lower. r²SCAN then relaxed its atoms and its period. A real interface has many local structures, and this is only one.", "method": "Plane-wave PAW DFT in our DFT code, with waves that fade out about a cutoff of 510 eV and end at 561, the one k-point (¼, ¼, ¼) and 0.01 eV of Gaussian smearing. The meta-GGA r²SCAN and the screened hybrid HSE06 each relaxed all the atoms, at a fixed lattice. The learned potential PET-MAD, which knows no charge, relaxed 60 starts near this site and proposed 22 forms. Rough neutral single points, and then the relaxed states' orbitals, suggested which charges could be stable with the Fermi level between about -0.3 and 1.4 eV on HSE06's scale below. No charge past ±4 was tried, nor past ±2 in a cell that differs from the clean one only by an O atom or an added H. r²SCAN relaxed the likeliest forms, and some that were built by rule, with the charge +1, 0 or −1. In each charge that it held, it also relaxed any new form among the lowest two that another learned potential found from those forms and 32 or more distortions. That search had two rounds, whose starts and forms are counted together, repeats included. The second had more and other distortions, and handed up to twice as many forms to r²SCAN. HSE06 relaxed the lowest of them and further starts, with the charge +1, 0 or −1. Each charge's lowest state was then solved again, in every functional, with a free spin and a search for lower electronic states. A charge counts only if it stays at the defect. Its periodic images are removed by this study's own solution of Komsa and Pasquarello's model, with a Gaussian charge and a fitted dipole between layers of calculated permittivity, lined up at the far atoms. As a check, HSE06 relaxed each state again in a cell of twice the area, without that search. A layer's band edges are calculated apart, in the same functional on a k-mesh, and lined up by the potential at its inner atoms. They are the bulk material's, and lack a thin layer's confinement, though a monolayer's are those of the lone sheet. A crystal's have r²SCAN's shift from spin–orbit coupling, which nothing else has, and a glass's lie in the tails of its bands. No energy has vibrations or temperature.", "known_errors": "Against 10 measured levels of dangling bonds at Si and SiC under SiO₂, HSE06 was 0.58 eV off on average (28% of the gap). That failed our check, as it did no better between like cases than predicting no change. On Si its +1/0 levels were on average 0.31 eV too low (28%), and its 0/−1 levels 0.13 eV too high (12%). On SiC those of a C adatom over a second-layer C, which may not be the measured centre, were 2.01 eV too high (62%). Against 46 measured levels of main-group defects in bulk crystals, placed in the middle of such stacks' channels, HSE06 gave a value for 43, and was 0.13 eV off on average (7% of the gap). That missed our marks, but beat predicting no change between like cases. Against 24 measured levels of transition metals placed likewise, HSE06 was 0.18 eV off on average (13% of the gap). That passed our check. Against 9 measured levels in insulators, which are less surely assigned, HSE06 gave a value for 7, and was 0.54 eV off on average (8% of the insulator's calculated gap), mostly too low. That missed our marks, but beat predicting no change between like cases. Against 36 measured valence offsets at insulators, HSE06 was 0.73 eV off on average (36% of their size), mostly too low. That missed our marks, but beat predicting no change between like cases. HSE06's isotropic hyperfine couplings were a median of 22% from 9 measured ones. That missed our marks, but beat predicting no change between like cases. This stack's HSE06 barrier for holes from Si into amorphous Si₃N₄, as a mean over its interfaces, is 0.50 eV (26%) under the median of 5 laboratories' measurements. This stack's HSE06 barrier for electrons from the valence edge of Si into amorphous Si₃N₄, as a mean over its interfaces, is 0.13 eV (4%) under one laboratory's measurement. At the nitride's K centre (a dangling bond on Si with three N behind it), HSE06 had the neutral's spin on that Si, as measured, at 6 of 6 sites, and the measured negative U at 2 of 6 sites (with no value at 1). The mean of its two levels was 1.22 eV too low (27% of the gap). This is no independent check. A 4×4 k-mesh moved r²SCAN's formation energies of seven defects by up to 0.03 eV (about 1%) in a stack on Si that is 12 Å wide, and a Si vacancy's by 0.18 eV (about 5%) in one of 11 Å. The search for forms had one round unless the method says two, and it can miss a lower one, above all in a glass. After one round, a harder search put some charge over 0.1 eV lower in r²SCAN in 18 of 70 random defects, by 0.55 eV on average (19% of those formation energies) and up to 1.3. After two, a third round did so in 8 of 50 others, by 0.47 eV on average (23% of those formation energies) and up to 1.0. A state with fewer than two unpaired electrons had our DFT code's light search for lower electronic states, and its standard one lowered none of 180 such states. In 139 defects, VASP's r²SCAN levels on the same structures differed by 0.02 eV on average (0.8% of the first layer's HSE06 gap).", "conventions": "Edges, levels and orbitals count from each functional's own valence edge of Si, where that layer comes nearest to the defect. A formation energy has the Fermi level there, and exchanges atoms with H₂ molecules. Atoms keep their numbers in the clean stack. The near atoms' places count from the defect's centre, with z across the layers. Each is at its periodic image nearest that, so a bond may cross the cell's edge. An IAO charge is an atom's charge in our DFT code's intrinsic atomic orbitals. A distortion includes any shift of whole layers against each other, which so small a cell can exaggerate.", "band_edges_eV": {"HSE06": {"Si": {"valence": 0.0, "conduction": 1.13}, "amorphous Si₃N₄": {"valence": -1.45, "conduction": 2.99}}, "HISS": {"Si": {"valence": 0.0, "conduction": 1.41}, "amorphous Si₃N₄": {"valence": -1.73, "conduction": 3.55}}, "TASK": {"Si": {"valence": 0.0, "conduction": 1.0}, "amorphous Si₃N₄": {"valence": -1.34, "conduction": 3.17}}, "r²SCAN": {"Si": {"valence": 0.0, "conduction": 0.76}, "amorphous Si₃N₄": {"valence": -1.12, "conduction": 2.43}}, "G₀W₀ from HSE06, in the bulk crystal, on HSE06's scale, with no like correction to the defect's levels": {"known_error": "G₀W₀'s edges aren't shown to be better than the hybrids'. It has no vertex terms or vibrations, its gap of Si is 1.41 eV, or 26% over the 1.12 measured at room temperature, and a start from r²SCAN made seven crystals' gaps 6 to 15% narrower.", "Si": {"valence": -0.55, "conduction": 0.86}}}, "lowest held charges as the Fermi level rises through the gap of Si": {"HSE06": ["+1", "−1"], "HISS": ["+1", "−1"], "TASK": ["+1", "−1"], "r²SCAN": ["+1", "0", "−1"]}, "charge_transition_levels": [{"charges": "+1/0", "eV": {"HSE06": 0.91, "HISS": 1.15, "TASK": 0.69, "r²SCAN": 0.59}, "against Si": {"in the gap": ["HSE06", "HISS", "TASK", "r²SCAN"]}, "in_HSE06": {"both_charges_can_be_the_lowest": false, "mass_weighted_distortion_angstrom_root_u": 1.0, "from the edges of Si, eV": {"over_valence": 0.91, "under_conduction": 0.22}, "from the edges of amorphous Si₃N₄, eV": {"over_valence": 2.36, "under_conduction": 2.09}, "at the fixed atoms of charge 0": {"vertical_level_eV": 0.82, "relaxation_energy_eV": 0.09}, "eV in a cell of twice the area": 0.91}}, {"charges": "+1/−1", "eV": {"HSE06": 0.84, "HISS": 1.12, "TASK": 0.64, "r²SCAN": 0.6}, "against Si": {"in the gap": ["HSE06", "HISS", "TASK", "r²SCAN"]}, "in_HSE06": {"both_charges_can_be_the_lowest": true, "mass_weighted_distortion_angstrom_root_u": 4.7, "note": "The two charges differ in their bonds, so the distortion and any relaxation energy include that rebonding, which may have a barrier.", "from the edges of Si, eV": {"over_valence": 0.84, "under_conduction": 0.29}, "from the edges of amorphous Si₃N₄, eV": {"over_valence": 2.29, "under_conduction": 2.16}, "eV in a cell of twice the area": 0.82}}, {"charges": "0/−1", "eV": {"HSE06": 0.77, "HISS": 1.1, "TASK": 0.59, "r²SCAN": 0.62}, "against Si": {"in the gap": ["HSE06", "HISS", "TASK", "r²SCAN"]}, "in_HSE06": {"both_charges_can_be_the_lowest": false, "mass_weighted_distortion_angstrom_root_u": 5.1, "note": "The two charges differ in their bonds, so the distortion and any relaxation energy include that rebonding, which may have a barrier.", "from the edges of Si, eV": {"over_valence": 0.77, "under_conduction": 0.36}, "from the edges of amorphous Si₃N₄, eV": {"over_valence": 2.22, "under_conduction": 2.22}, "at the fixed atoms of charge −1": {"vertical_level_eV": 0.32, "relaxation_energy_eV": 0.45}, "eV in a cell of twice the area": 0.73}}], "U = E(q+1) + E(q−1) − 2E(q), in eV, by q": {"0": {"HSE06": -0.14, "HISS": -0.05, "TASK": -0.1, "r²SCAN": 0.02}}, "charge_states": [{"charge": "+1", "formation_energy_eV": {"HSE06": 0.72, "HISS": 0.52, "r²SCAN": 0.93}, "in_HSE06": {"net_spin_moment_mu_B": 0, "atoms": [{"atom": "H281", "bonds_angstrom": {"Si77": 1.614, "Si65": 1.616}, "bond_angles_degrees": [157.3], "iao_charge": -0.12}, {"atom": "Si65", "bonds_angstrom": {"H281": 1.616, "Si59": 2.34, "Si50": 2.34, "Si51": 2.355}, "bond_angles_degrees": [90.2, 106.6, 108.9, 115.3, 116.0, 116.0], "iao_charge": 0.23, "iao_charge_in_the_clean_stack": 0.0}, {"atom": "Si77", "bonds_angstrom": {"H281": 1.614, "Si90": 2.328, "Si88": 2.359, "Si86": 2.369}, "bond_angles_degrees": [97.6, 99.8, 105.9, 115.5, 115.8, 117.9], "iao_charge": 0.22, "iao_charge_in_the_clean_stack": 0.01}], "new_bonds_angstrom": {"Si65–H281": 1.62, "Si77–H281": 1.61}, "broken_bonds_angstrom": {"Si65–Si77": 3.17}, "largest_move_of_a_host_atom_angstrom": {"within 5 Å": 0.39, "beyond": 0.08}, "included_correction_for_periodic_images_eV": 0.09, "near_atoms_angstrom": {"H281": [0.06, 0.08, -0.01], "Si77": [-0.19, -0.09, 1.58], "Si65": [-0.23, -0.08, -1.59], "Si59": [1.75, 1.06, -2.08], "Si88": [-0.2, 2.21, 2.12], "Si86": [1.76, -1.28, 2.18], "Si90": [-2.19, -1.26, 1.78], "Si50": [-0.24, -2.37, -2.05], "Si51": [-2.23, 1.06, -2.1], "Si78": [3.6, -0.1, 1.18], "Si79": [1.68, 3.24, 1.08], "Si66": [3.61, -0.1, -1.2], "Si67": [1.68, 3.26, -1.27], "Si83": [-2.13, 3.2, 1.12], "Si68": [1.67, -3.44, -1.19], "Si80": [1.65, -3.45, 1.2], "Si71": [-2.14, 3.24, -1.26]}}, "change of HSE06's formation energy in a cell of twice the area, eV": 0.0, "higher_forms_without_the_electronic_search": {"r²SCAN": [{"eV_higher": 0.06, "net_spin_moment_mu_B": 0, "new_bonds_angstrom": {"Si77–H281": 1.6, "Si88–H281": 1.6}, "broken_bonds_angstrom": {"Si77–Si88": 3.16}}, {"eV_higher": 0.12, "net_spin_moment_mu_B": 0, "new_bonds_angstrom": {"Si50–H281": 1.59, "Si65–H281": 1.59}, "broken_bonds_angstrom": {"Si50–Si65": 3.16}}]}}, {"charge": "0", "formation_energy_eV": {"HSE06": 1.63, "HISS": 1.67, "r²SCAN": 1.52}, "in_HSE06": {"net_spin_moment_mu_B": 1, "atoms": [{"atom": "H281", "bonds_angstrom": {"Si77": 1.601, "Si65": 1.703}, "bond_angles_degrees": [165.1], "iao_charge": -0.1}, {"atom": "Si65", "bonds_angstrom": {"H281": 1.703, "Si51": 2.317, "Si50": 2.319, "Si59": 2.319}, "bond_angles_degrees": [91.0, 102.0, 108.0, 116.1, 116.9, 117.4], "iao_charge": 0.03, "iao_charge_in_the_clean_stack": 0.0}, {"atom": "Si77", "bonds_angstrom": {"H281": 1.601, "Si90": 2.33, "Si86": 2.34, "Si88": 2.343}, "bond_angles_degrees": [100.7, 101.0, 102.7, 115.3, 116.4, 116.8], "iao_charge": 0.09, "iao_charge_in_the_clean_stack": 0.01}], "new_bonds_angstrom": {"Si65–H281": 1.7, "Si77–H281": 1.6}, "broken_bonds_angstrom": {"Si65–Si77": 3.28}, "largest_move_of_a_host_atom_angstrom": {"within 5 Å": 0.48, "beyond": 0.12}, "hirshfeld_spins": {"Si65": 0.24, "Si77": 0.16}, "hyperfine_couplings_MHz": [{"atom": "Si77", "isotope": "Si-29", "isotropic": -164.5, "principal_values": [-215.4, -139.5, -138.7]}, {"atom": "Si65", "isotope": "Si-29", "isotropic": -130.2, "principal_values": [-204.8, -93.2, -92.5]}, {"atom": "H281", "isotope": "H-1", "isotropic": -54.8, "principal_values": [-70.0, -69.4, -25.1]}, {"atom": "Si39", "isotope": "Si-29", "isotropic": -31.2, "principal_values": [-34.2, -30.7, -28.8]}], "localised_orbitals": [{"eV": 0.86, "spin": "up", "filling": 1.0, "share_on_the_near_atoms": 0.58, "largest_shares": {"Si65": 0.2, "Si77": 0.12, "H281": 0.1}}], "included_correction_for_periodic_images_eV": 0.0, "near_atoms_angstrom": {"H281": [0.0, 0.0, 0.0], "Si77": [-0.14, -0.08, 1.59], "Si65": [-0.27, -0.07, -1.68], "Si59": [1.72, 1.06, -2.08], "Si90": [-2.15, -1.24, 1.8], "Si88": [-0.19, 2.19, 2.14], "Si86": [1.77, -1.28, 2.21], "Si50": [-0.24, -2.35, -2.08], "Si51": [-2.24, 1.06, -2.14], "Si66": [3.59, -0.09, -1.2], "Si79": [1.67, 3.23, 1.09], "Si78": [3.61, -0.11, 1.19], "Si67": [1.67, 3.25, -1.27], "Si83": [-2.11, 3.18, 1.12], "Si68": [1.66, -3.42, -1.19], "Si80": [1.65, -3.44, 1.21], "Si71": [-2.15, 3.23, -1.26]}}, "change of HSE06's formation energy in a cell of twice the area, eV": 0.0, "higher_forms_without_the_electronic_search": {"HSE06": [{"eV_higher": 0.28, "net_spin_moment_mu_B": 1, "new_bonds_angstrom": {"Si90–H281": 1.63}}], "r²SCAN": [{"eV_higher": 0.07, "net_spin_moment_mu_B": 1, "new_bonds_angstrom": {"Si51–H281": 1.63, "Si65–H281": 1.63}, "broken_bonds_angstrom": {"Si51–Si65": 3.27}}, {"eV_higher": 0.14, "net_spin_moment_mu_B": 1, "new_bonds_angstrom": {"Si51–H281": 1.63, "Si62–H281": 1.62}, "broken_bonds_angstrom": {"Si51–Si62": 3.25}}, {"eV_higher": 0.29, "net_spin_moment_mu_B": 1, "new_bonds_angstrom": {"Si65–H281": 1.62}}, {"eV_higher": 0.36, "net_spin_moment_mu_B": 1, "new_bonds_angstrom": {"Si65–H281": 1.64}}]}}, {"charge": "−1", "formation_energy_eV": {"HSE06": 2.39, "HISS": 2.77, "r²SCAN": 2.14}, "in_HSE06": {"net_spin_moment_mu_B": 0, "atoms": [{"atom": "H281", "bonds_angstrom": {"Si90": 1.712}, "iao_charge": -0.25}], "new_bonds_angstrom": {"Si90–H281": 1.71}, "largest_move_of_a_host_atom_angstrom": {"within 5 Å": 0.29, "beyond": 0.06}, "localised_orbitals": [{"eV": 0.34, "spin": "both", "filling": 1.0, "share_on_the_near_atoms": 0.69, "largest_shares": {"H281": 0.19, "Si102": 0.17, "Si90": 0.08, "Si73": 0.05}}], "included_correction_for_periodic_images_eV": 0.09, "near_atoms_angstrom": {"Si65": [-0.25, -0.08, -1.17], "Si77": [-0.13, -0.05, 1.21], "H281": [-2.14, -1.12, -0.22], "Si59": [1.67, 1.02, -1.99], "Si90": [-2.13, -1.21, 1.49], "Si88": [-0.18, 2.16, 2.06], "Si86": [1.71, -1.24, 2.12], "Si50": [-0.24, -2.29, -1.99], "Si51": [-2.16, 1.02, -2.04], "Si78": [3.59, -0.11, 1.18], "Si66": [3.61, -0.08, -1.2], "Si79": [1.67, 3.26, 1.08], "Si67": [1.69, 3.25, -1.27], "Si68": [1.65, -3.43, -1.19], "Si83": [-2.12, 3.19, 1.11], "Si80": [1.64, -3.43, 1.2], "Si71": [-2.15, 3.23, -1.26]}}, "change of HSE06's formation energy in a cell of twice the area, eV": -0.04, "higher_forms_without_the_electronic_search": {"r²SCAN": [{"eV_higher": 0.04, "net_spin_moment_mu_B": 0, "new_bonds_angstrom": {"Si62–H281": 1.73}}, {"eV_higher": 0.09, "net_spin_moment_mu_B": 0, "new_bonds_angstrom": {"Si77–H281": 1.67}}]}}], "agreement_of_the_functionals": {"formation_energies_of_one_sign": "3 of 3"}, "run_times": ["r²SCAN relaxation in our DFT code, 30 runs (280 to 281 atoms): 68 to 1,824 s each on 16 vCPUs (AMD EPYC, AMD EPYC 9755, Intel Xeon, Intel Xeon 6975P-C).", "search of the defect's forms with the learned potential PET-MAD, 2 runs (281 atoms): 278 to 424 s each on 16 vCPUs (Intel Xeon).", "r²SCAN single point with a search for lower states in our DFT code, 4 runs (280 to 281 atoms): 126 to 432 s each on 16 vCPUs (AMD EPYC, Intel Xeon).", "r²SCAN rough single points on the proposed forms in our DFT code, 3 runs (281 atoms): 74 to 171 s each on 16 vCPUs (AMD EPYC, Intel Xeon).", "relaxations with a learned potential, and not DFT, 6 runs (281 atoms): 7 to 12 s each on one shared H100.", "HSE06 relaxation in our DFT code, 5 runs (280 to 281 atoms): 313 to 2,306 s each on 16 vCPUs (AMD EPYC, Intel Xeon).", "HSE06 single point with a search for lower states in our DFT code (280 atoms): 31 s on one H200.", "HSE06 single point with a search for lower states in our DFT code, 3 runs (281 atoms): 33 to 39 s each on one H100.", "HISS single point with a search for lower states in our DFT code, 3 runs (281 atoms): 551 to 767 s each on 32 vCPUs (AMD EPYC).", "HISS single point with a search for lower states in our DFT code (280 atoms): 64 s on one H200.", "TASK single point with a search for lower states in our DFT code, 4 runs (280 to 281 atoms): 109 to 488 s each on 16 vCPUs (AMD EPYC, Intel Xeon).", "HSE06 single point with a search for lower states in our DFT code, 2 runs (281 atoms): 599 to 727 s each on 32 vCPUs (AMD EPYC, Intel Xeon).", "HSE06 relaxation in our DFT code (560 atoms): 37 s on one H200.", "HSE06 relaxation in our DFT code, 3 runs (561 atoms): 40 to 86 s each on one H100."]}